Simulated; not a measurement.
{"formula": "Ta2VF12", "space_group": "P-1", "property": "dielectric response", "method": {"name": "r²SCAN+U+rVV10 (U = 1 eV on V) finite displacements for the vibrations and the Born charges, by forces and Berry phases, and HSE06 perturbation theory for the electronic permittivity, at 0 K, in its magnetic order", "program": "dft", "known_error": "In our tests of this method on magnetic insulators in which HSE06 gave a value, most of them with a U, the electronic permittivity was typically 5% from the measured one (12 crystals, whose mean errors reached 10%), and the static one typically 7% (15, many measured at room temperature, whose mean errors reached 21%), but no tested crystal was made of layers or chains."}, "notes": ["Perturbation theory here doesn't take r²SCAN with spin, so the electronic permittivity is HSE06's, on the same structure.", "The indices and the reflectance, at normal incidence, hold well below the gap and above the vibrations, and the polarisability is by Clausius and Mossotti's relation. A single permittivity is a mean over directions, and the single index and the reflectance follow from the mean electronic permittivity. The principal indices are listed lowest first, and the birefringence is their spread.", "Tensors have x along a and y in the plane of a and b, and a Born tensor is that of the atom at its site's listed position, with a row for each direction of the field. An element's sites are numbered in the structure's order.", "The listed frequencies are harmonic, at Γ and transverse, with each degenerate set given once. Stability away from Γ wasn't calculated.", "The values leave out spin–orbit coupling.", "The remaining notes are on the crystal's structure and ground state.", "In our tests on five chlorides and bromides, the gap in r²SCAN with a U was up to 1.5 eV too narrow. We have tested no fluoride, whose gap may be several eV too narrow.", "With spin–orbit coupling a gap in r²SCAN+U+rVV10 is usually too narrow, so it needn't be nearer the real one than the gap without.", "r²SCAN+U+rVV10 can choose the wrong magnetic order, or give one to a crystal that really has none."], "caution": "The crystal's structure or ground state is in some doubt; see the notes after the results.", "values": {"static_permittivity": 4.96, "electronic_permittivity": 2.33, "ionic_permittivity": 2.63, "refractive_index": 1.53, "principal_refractive_indices": [1.519, 1.529, 1.532], "birefringence": 0.014, "reflectance_below_the_gap": 0.043, "electronic_polarisability_Å3_per_formula_unit": 14.7, "static_permittivity_tensor": [[5.08, -0.04, 0.08], [-0.04, 4.86, 0.06], [0.08, 0.06, 4.95]], "electronic_permittivity_tensor": [[2.32, 0.01, -0.02], [0.01, 2.34, 0], [-0.02, 0, 2.33]], "born_charges_e": [{"site": "Ta", "mean": 5.28, "tensor": [[5.32, 0.04, 0.28], [-0.1, 5.16, 0.1], [-0.26, 0.08, 5.36]]}, {"site": "V", "mean": 2.13, "tensor": [[2.13, -0.12, 0.02], [-0.07, 2.31, 0], [0.12, -0.07, 1.94]]}, {"site": "F1", "mean": -1.02, "tensor": [[-0.84, 0.17, -0.5], [0.19, -0.64, 0.3], [-0.59, 0.34, -1.58]]}, {"site": "F2", "mean": -1.13, "tensor": [[-0.7, 0.2, 0.17], [0.33, -1.63, -0.88], [0.23, -0.67, -1.04]]}, {"site": "F3", "mean": -1.14, "tensor": [[-1.6, -0.66, 0.49], [-0.65, -0.96, 0.37], [0.48, 0.31, -0.85]]}, {"site": "F4", "mean": -1.11, "tensor": [[-1.13, 0.44, -0.73], [0.41, -0.87, 0.51], [-0.49, 0.42, -1.35]]}, {"site": "F5", "mean": -0.95, "tensor": [[-1.36, -0.56, 0.02], [-0.57, -0.96, 0], [0.2, 0.13, -0.54]]}, {"site": "F6", "mean": -1.0, "tensor": [[-0.77, 0.42, 0.26], [0.44, -1.26, -0.41], [0.37, -0.57, -0.96]]}], "infrared_active_frequencies_cm-1": [89, 95, 102, 147, 166, 178, 188, 201, 204, 236, 258, 284, 334, 341, 354, 504, 520, 561, 663, 674, 721], "permittivity_that_each_adds": [0.05, 0.06, 0.04, 0.13, 0.04, 0.37, 0.14, 0.34, 0.35, 0.05, 0.01, 0.02, 0.03, 0.08, 0.04, 0.23, 0.23, 0.25, 0.07, 0.08, 0.02], "other_optical_frequencies_cm-1": [67, 71, 78, 113, 124, 145, 163, 175, 198, 221, 241, 253, 295, 310, 320, 507, 523, 614, 659, 678, 730], "highest_polar_longitudinal_frequency_cm-1": 739}, "structure": {"cell": {"a": 4.986, "b": 5.422, "c": 8.702, "alpha": 74.42, "beta": 90.01, "gamma": 63.45}, "sites": [["Ta", "2i", 0.2603, 0.517, 0.7269], ["V", "1a", 0, 0, 0], ["F", "2i", 0.0293, 0.2628, 0.4528], ["F", "2i", 0.0066, 0.7367, 0.8653], ["F", "2i", 0.0675, 0.2681, 0.8019], ["F", "2i", 0.4597, 0.7391, 0.0691], ["F", "2i", 0.4499, 0.7475, 0.7087], ["F", "2i", 0.5358, 0.2652, 0.6283]], "relaxed_in": "r²SCAN+U+rVV10 (U = 1 eV on V)", "starting_structure": "a guess, made by putting other elements into another crystal's structure, and relaxing or resizing it with learned potentials"}, "ground_state": {"method": "r²SCAN+U+rVV10", "program": "dft", "energy_above_hull_meV_per_atom": 0, "magnetic_order": "ferromagnetic", "kind_of_order_is_decided_in_this_method": false}, "notes_on_the_results": {"notes": ["Light that passes straight through the layers has indices of 1.522 and 1.532, which differ by 0.009.", "For a field straight across the layers the static permittivity is 4.95. Of the 2.63 that the ions add to the mean permittivity, 0.37 comes from the vibration at 178 cm⁻¹ (kinetic energy 70% F, 16% Ta and 14% V), 0.35 from that at 204 cm⁻¹ (67% F and 25% Ta) and 0.34 from that at 201 cm⁻¹ (76% F and 15% Ta). The lowest vibration that adds 0.1 or more is at 147 cm⁻¹ (96% F), and adds 0.13. The polar vibrations' mean frequency, weighted by what each adds and taken over inverse squares, is 215 cm⁻¹. That leaves out those under 95 cm⁻¹, which together add only 0.05.", "The lowest optical vibration's kinetic energy is 54% Ta and 46% F, and the highest one's 95% F.", "The structure's symmetry forbids piezoelectricity.", "For comparison, the crystal was relaxed again and calculated wholly in PBEsol, with a U of 2.4 eV on V, without dispersion forces. Its volume there is 21.9% larger, and its space group is P-3. Its gap on the k-mesh is then 2.38 eV. That gives a mean electronic permittivity of 2.30 and a static one of 4.19, with the lowest vibration at 42 cm⁻¹. That relaxation, and any run in PBEsol with phonons or Berry phases, count in this record's times, but not in its values.", "The remaining notes are on the crystal's structure and ground state.", "The crystal's relaxation moved far from the starting structure.", "The magnetic order is undecided, since the lowest states are too close to rank with confidence.", "The gap depends on the order: in r²SCAN+U+rVV10 and on the same k-points, another state, with opposed spins and no net moment, has a gap that is 0.06 eV wider."]}, "run_times": {"this_property": ["r²SCAN+U+rVV10 finite-difference Γ-point phonons with their ground state (15 atoms, 80 k-points, spin-polarised): 4.4 min on 16 vCPUs (AMD EPYC).", "r²SCAN+U+rVV10 single point with Berry-phase polarisation, 46 runs (15 atoms, 144 k-points, spin-polarised): 13 to 44 s each on 16 vCPUs, summing to 15 min.", "HSE06 single point (15 atoms, 24 k-points, spin-polarised): 16 s on 16 vCPUs (AMD EPYC).", "HSE06 DFPT permittivity and Born charges with their ground state (15 atoms, 24 k-points, further k-points of its own for the field's response, spin-polarised): 5.5 min on 16 vCPUs (AMD EPYC).", "PBEsol+U single point (15 atoms, 60 k-points, spin-polarised): 16 s on 4 vCPUs (AMD EPYC).", "PBEsol+U relaxation, 3 runs (15 atoms, spin-polarised): from 9 s (50 k-points, 2 steps) to 57 s (60 k-points, 24 steps) on 16 vCPUs (AMD EPYC), summing to 85 s.", "PBEsol+U single point with band energies, 2 runs (15 atoms, 168 k-points, spin-polarised): 19 s (bands at 73 k-points) and 33 s (bands at 134 k-points) on 16 vCPUs (AMD EPYC).", "PBEsol+U DFPT Γ-point phonons, permittivity and Born charges with their ground state (15 atoms, 75 k-points, further k-points of its own for the field's response, spin-polarised): 1.7 min on 16 vCPUs (AMD EPYC).", "Together these used 7.8 vCPU-hours."]}}